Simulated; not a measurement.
{"formula": "YBiFe2O6", "space_group": "R3", "property": "dielectric response", "method": {"name": "r²SCAN+U (U = 2.5 eV on Fe) finite displacements for the vibrations and the Born charges, by forces and Berry phases, and HSE06 perturbation theory for the electronic permittivity, at 0 K, in its magnetic order", "program": "dft", "known_error": "In our tests of this method on magnetic insulators in which HSE06 gave a value, most of them with a U, the electronic permittivity was typically 5% from the measured one (12 crystals, whose mean errors reached 10%), and the static one typically 7% (15, many measured at room temperature, whose mean errors reached 21%)."}, "notes": ["Perturbation theory here doesn't take r²SCAN with spin, so the electronic permittivity is HSE06's, on the same structure.", "r²SCAN can greatly overstate the polar distortion of a salt of Pb or Bi, and the frequencies and the static permittivity may then be well off.", "The indices and the reflectance, at normal incidence, hold well below the gap and above the vibrations, and the polarisability is by Clausius and Mossotti's relation. A single permittivity is a mean over directions, and the single index and the reflectance follow from the mean electronic permittivity. The principal indices are listed lowest first, and the birefringence is their spread.", "Tensors have x along a and y in the plane of a and b, and a Born tensor is that of the atom at its site's listed position, with a row for each direction of the field. An element's sites are numbered in the structure's order.", "The listed frequencies are harmonic, at Γ and transverse, with each degenerate set given once. Stability away from Γ wasn't calculated.", "The static permittivity is for a cell that keeps its shape, so it leaves out any part from a piezoelectric strain.", "The values leave out spin–orbit coupling.", "The remaining notes are on the crystal's structure and ground state.", "In our tests on oxides, the gap in r²SCAN with a U missed measured ones by 0.5 eV on average, and was about as often too wide as too narrow.", "With spin–orbit coupling a gap in r²SCAN+U is usually too narrow, so it needn't be nearer the real one than the gap without.", "r²SCAN+U can choose the wrong magnetic order, or give one to a crystal that really has none."], "values": {"static_permittivity": 31.4, "electronic_permittivity": 5.69, "ionic_permittivity": 25.7, "refractive_index": 2.39, "principal_refractive_indices": [2.312, 2.423, 2.423], "birefringence": 0.111, "reflectance_below_the_gap": 0.168, "electronic_polarisability_Å3_per_formula_unit": 17.5, "static_permittivity_tensor": [[35.0, 0, 0], [0, 35.0, 0], [0, 0, 24.2]], "electronic_permittivity_tensor": [[5.87, 0, 0], [0, 5.87, 0], [0, 0, 5.34]], "born_charges_e": [{"site": "Y", "mean": 3.96, "tensor": [[4.04, -0.17, 0], [0.17, 4.04, 0], [0, 0, 3.81]]}, {"site": "Bi", "mean": 4.74, "tensor": [[5.11, -0.09, 0], [0.09, 5.11, 0], [0, 0, 4.01]]}, {"site": "Fe1", "mean": 3.98, "tensor": [[4.28, 0.16, 0], [-0.16, 4.28, 0], [0, 0, 3.38]]}, {"site": "Fe2", "mean": 3.89, "tensor": [[3.87, 0.09, 0], [-0.09, 3.87, 0], [0, 0, 3.92]]}, {"site": "O1", "mean": -2.76, "tensor": [[-2.33, -0.21, 0.49], [-0.1, -3.23, -0.11], [0.52, -0.28, -2.72]]}, {"site": "O2", "mean": -2.76, "tensor": [[-3.01, 0.12, -0.32], [0, -2.95, 0.64], [-0.2, 0.77, -2.32]]}], "infrared_active_frequencies_cm-1": [117, 127, 190, 197, 244, 275, 275, 287, 302, 313, 322, 353, 413, 442, 478, 513, 530, 657], "permittivity_that_each_adds": [6.56, 0.39, 1.47, 2.01, 0.61, 3.28, 6.78, 2.02, 0.68, 0.07, 0.63, 0.19, 0.06, 0.44, 0.0, 0.17, 0.29, 0.01], "other_optical_frequencies_cm-1": [], "highest_polar_longitudinal_frequency_cm-1": 664}, "structure": {"cell": {"a": 5.507, "c": 13.753}, "sites": [["Y", "3a", 0, 0, 0], ["Bi", "3a", 0, 0, 0.5004], ["Fe", "3a", 0, 0, 0.224], ["Fe", "3a", 0, 0, 0.7265], ["O", "9b", 0.076, 0.3515, 0.292], ["O", "9b", 0.0971, 0.7487, 0.7939]], "relaxed_in": "r²SCAN+U (U = 2.5 eV on Fe)", "starting_structure": "a calculated one from the Open Quantum Materials Database"}, "ground_state": {"method": "r²SCAN+U", "program": "dft", "energy_above_hull_meV_per_atom": 41, "magnetic_order": "ferrimagnetic"}, "notes_on_the_results": {"notes": ["Of the 25.7 that the ions add to the mean permittivity, 6.78 comes from the vibration at 275 cm⁻¹ (kinetic energy 60% O and 35% Fe), 6.56 from that at 117 cm⁻¹ (54% Bi, 17% O, 16% Y and 12% Fe) and 3.28 from that at 275 cm⁻¹ (49% O and 48% Fe). The polar vibrations' mean frequency, weighted by what each adds and taken over inverse squares, is 181 cm⁻¹.", "The lowest optical vibration's kinetic energy is 54% Bi, 17% O, 16% Y and 12% Fe, and the highest one's 99% O.", "For comparison, the crystal was relaxed again and calculated wholly in PBEsol, with a U of 3.5 eV on Fe. Its volume there is 1.0% smaller. Its gap on the k-mesh is then 1.89 eV. That gives a mean electronic permittivity of 7.40 and a static one of 32.5, with the lowest vibration at 121 cm⁻¹. That relaxation, and any run in PBEsol with phonons or Berry phases, count in this record's times, but not in its values.", "The remaining notes are on the crystal's structure and ground state.", "Its opposed Fe moments are equal, as in an antiferromagnet, and it counts as ferrimagnetic only because no symmetry relates their sites."]}, "run_times": {"this_property": ["r²SCAN+U finite-difference Γ-point phonons with their ground state (10 atoms, 5×5×5 k-mesh, spin-polarised): 2.8 min on 16 vCPUs (Intel Xeon).", "r²SCAN+U single point with Berry-phase polarisation (10 atoms, 6×6×6 k-mesh, spin-polarised): 10 s on 4 vCPUs (AMD EPYC).", "r²SCAN+U single point with Berry-phase polarisation, 20 runs (10 atoms, 6×6×6 k-mesh, spin-polarised): 15 to 42 s each on 16 vCPUs, summing to 7.3 min.", "HSE06 single point (10 atoms, 50 k-points, spin-polarised): 17 s on 16 vCPUs (Intel Xeon).", "HSE06 DFPT permittivity and Born charges with their ground state (10 atoms, 50 k-points, further k-points of its own for the field's response, spin-polarised): 3.8 min on 16 vCPUs (Intel Xeon).", "PBEsol+U single point, 2 runs (10 atoms, spin-polarised): 7 s (4×4×4 k-mesh) and 19 s (7×7×7 k-mesh) on 4 vCPUs (Intel Xeon).", "PBEsol+U relaxation (10 atoms, 4×4×4 k-mesh, spin-polarised, 7 steps): 19 s on 4 vCPUs (Intel Xeon).", "PBEsol+U single point with band energies (10 atoms, 7×7×7 k-mesh, bands at 91 k-points, spin-polarised): 33 s on 16 vCPUs (Intel Xeon).", "PBEsol+U single point with band energies (10 atoms, 7×7×7 k-mesh, bands at 60 k-points, spin-polarised): 26 s on 4 vCPUs (Intel Xeon).", "PBEsol+U DFPT Γ-point phonons, permittivity and Born charges with their ground state (10 atoms, 5×5×5 k-mesh, further k-points of its own for the field's response, spin-polarised): 47 s on 16 vCPUs (Intel Xeon).", "Together these used 4.2 vCPU-hours."]}}